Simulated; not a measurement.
{"formula": "TlHgGaF6", "space_group": "P312", "property": "point defect", "of": {"defect": "Hg on Ga's site"}, "method": {"name": "r²SCAN supercell at one k-point, searched from several starting structures in PBEsol, corrected for its size, and set against HSE06's band edges", "program": "VASP 6.6.1, with our DFT code for the band edges and the permittivity, and pydefect 0.10.1 for the correction"}, "notes": ["Charges from +3 to −1 were calculated, in a supercell of 54 atoms whose images lie 9.9 Å apart. There, at one mean-value k-point, away from Γ, VASP relaxed 15 defect structures with PBEsol, and then, with r²SCAN, the best at each charge that the defect held. A relaxation stops, often at its first step in the second functional, once it is predicted to gain under 4 meV more in the first or 8 meV in the second, and that gain is counted. One that runs out of steps may have up to 50 meV left. The size correction (after Kumagai and Oba) uses a static permittivity of 8.3 to 15.1 by axis.", "The band edges are HSE06's, by our DFT code, 3.9 eV apart. Aligned by the mean electrostatic potential, HSE06's valence-band top lies 0.43 eV below r²SCAN's, and its conduction-band bottom 0.48 eV above r²SCAN's, whose gap is 2.99 eV with the supercell's settings. These values leave out spin–orbit coupling, which narrows the ground state's gap by 0.03 eV. Unless it is said below, a deep level stays put while those edges move, so its depth changes by that edge's shift.", "Only the nearest neighbours are listed, so longer bonds may be left out.", "The remaining notes are on the crystal's structure and ground state.", "Without spin–orbit coupling, the gap in r²SCAN of a halide of Tl or Pb is typically about 10% too narrow."], "caution": "Some of these results are doubtful; see the notes after them.", "values": {"stable_charges": null, "transition_levels": null, "formation_energy_with_fermi_level_at_valence_band_top_eV": null, "formation_energy_with_fermi_level_in_mid_gap_eV": null}, "structure": {"cell": {"a": 5.726, "c": 5.65}, "sites": [["Tl", "1a", 0, 0, 0], ["Hg", "1d", "1/3", "2/3", 0.5], ["Ga", "1f", "2/3", "1/3", 0.5], ["F", "6l", 0.4016, 0.0525, 0.6914]], "relaxed_in": "r²SCAN", "starting_structure": "a calculated one from the Alexandria database"}, "ground_state": {"method": "r²SCAN", "program": "our DFT code", "energy_above_hull_meV_per_atom": 36, "magnetic_order": "none"}, "notes_on_the_results": {"notes": ["The defect's levels aren't settled, since at a charge of +3, +2 and +1 the whole cell rearranged. Started from the same rearrangement, the perfect supercell gains nothing that matters in PBEsol, so the rearrangement is the defect's own, and reaches too far for this cell.", "The study goes on without counting those runs of the defect, so none of the numbers below is settled. That leaves no calculated state at a charge of +3 and +2, though one there may be stable. It may lie far lower, so any formation energy below may be far too high, and any charge beyond those that were calculated is a guess. As the Fermi level rises through the gap, the defect's charge goes from 0 to −1. (0/−1) lies 1.74 eV above the valence-band top and 2.16 eV below the conduction-band bottom: its hole traps itself on a single Tl (one with 6 F neighbours). That comes from the closed shell's own orbital, counted from the band edge, which avoids the self-interaction that spreads such a carrier. This level moves with that edge, so HSE06's shift is no part of its depth.", "At a charge of −1, it has 6 F at 2.32 Å, where Ga had 6 F at 1.90 Å. At a charge of 0 the defect has the trapped hole. 52% of its orbital is on one Tl, with 10% on one F nearby. The Tl's 6 bonds to F, of 2.57 to 2.81 Å, shorten by between 0.18 and 0.26 Å. Farther out, six F at 3.96 to 6.18 Å move most, by 0.38 to 0.50 Å.", "Formation energy, not settled: 0.71 eV with the Fermi level in mid-gap (0.92 eV at the valence-band top and −1.24 eV at the conduction-band bottom), under the conditions of growth that favour the defect most, with chemical potentials, counted from the elements at 0 K, of −0.59 eV for Hg and −5.51 eV for Ga, in equilibrium with solid HgF₂ from the Materials Project, solid TlGaF₄ (structure by analogy) and solid TlF₂ from OQMD. Under the conditions that favour it least, it costs 0.28 eV more. Where the energy is below zero, the defect would form until it had moved the Fermi level. These energies put the crystal 36 meV per atom above its competing phases of other formulas, so it is taken as level with them, which narrows the chemical potentials' range or fixes them.", "At a charge of 0 the defect can capture an electron from the conduction-band bottom, which frees 2.16 eV. Its luminescence isn't settled, since its levels aren't, so these numbers are only for information. The atoms then move, by 11.2 amu^½ Å in mass-weighted distance, and give 1.07 eV to phonons, so the emission peaks at 1.09 eV. Of that relaxation, 0.38 eV is the correction for the cell's size, mostly for the ions' polarisation beyond it. The motion and its forces are only those within the cell. By the forces that set off that motion, the phonons' mean energy is 37 meV, and so the Huang–Rhys factor is 29. That makes the band 0.47 eV wide at half its height in the cold, and 0.60 eV at 300 K. The two states' parabolas cross 0.27 eV up, which is the classical barrier to capture without light. Any error in HSE06's gap passes into these energies.", "At a charge of +3, +2 and +1 at least one starting structure didn't settle, or rearranged the whole cell, and is left out.", "These further numbers aren't settled. States at a charge of +3, +2 and +1 aren't counted, since the whole cell rearranged. If they are counted, then by r²SCAN's own states, at +3, +2, +1, 0 and −1, without the trapped one, (+3/+1) lies 1.08 eV above the valence-band top, (+1/−1) lies 1.37 eV above the valence-band top and the uncounted state at a charge of +2 misses being stable by 0.42 eV."], "on_the_method": {"known_error": "This sort of defect wasn't checked systematically, but donors' levels deeper than 0.1 eV were 0.4 eV from measured ones on average, and anion vacancies' 0.6 eV; formation energies were 0.5 eV off for Schottky and Frenkel pairs, nearly all in halides, and a like calculation of neutral oxygen vacancies was 0.8 eV off."}}, "run_times": {"this_property": ["Our DFT code, r²SCAN single point (9 atoms, 7×7×7 k-mesh): 8 s on 4 vCPUs (AMD EPYC).", "Our DFT code, HSE06 single point with band energies (9 atoms, 4×4×4 k-mesh, bands at 1 k-point): 15 s on 16 vCPUs (AMD EPYC).", "Our DFT code, r²SCAN single point with band energies (9 atoms, 5×5×5 k-mesh, bands at 4 k-points): 5 s on 4 vCPUs (AMD EPYC).", "Our DFT code, r²SCAN DFPT Γ-point phonons, permittivity and Born charges with their ground state (9 atoms, 4×4×4 k-mesh, further k-points of its own for the field's response): 11 s on 16 vCPUs (AMD EPYC).", "pydefect, finite-size charge corrections, 24 runs: 2 to 5 s each on 4 vCPUs (AMD EPYC), summing to 65 s.", "Its runs, timed or not, include those on the perfect crystal, and any on an element, but not those behind its hull of competing phases."]}}